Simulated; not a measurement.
{"formula": "Cs2Pb2Se3", "space_group": "C2/c", "property": "orbital make-up of the electronic states", "method": {"name": "r²SCAN+rVV10, with Löwdin's projections of the states", "program": "our DFT code", "known_error": "In our tests on 61 crystals, our DFT code and VASP agreed within 0.05 eV on a centre and 1 point on a share nine times in ten, but another choice of orbitals often changes a share by 10 to 60% of itself, and typically moves a centre by 0.1 eV, or by 0.3 for an early metal's d and 0.7 for a metal's p."}, "notes": ["Our DFT code projects the states on free atoms' orbitals, made orthogonal by Löwdin's method, and our own script averages over energy, so counts and shares are approximate.", "A shell's centre is the mean energy of the middle 80% of its filled states, over all its element's atoms, and its marks are the means around their 10% and 90% points. Its count includes its share of the bonds, so a formally empty shell has one too.", "Energies are from the valence-band top, and states are counted down to −17 eV. A shell may have gaps between its marks, so its centre is a mean and needn't be a level. Weight in a distant band can pull a mark far out, and the centre too.", "The shares of the highest filled and the lowest empty state are means over any states that are degenerate with them. Those within 0.3 eV can differ, since a flatter band nearby can outweigh that state.", "The rest of the states lies in shells that aren't named, such as most elements' outer s, or in no orbital, as between the atoms. Most metals' empty p shells aren't projected on, so their neighbours' counts and shares take in part of that weight.", "The empty d shell of Cs isn't projected on, so the other atoms' shares take in part of that weight.", "These states are calculated without spin–orbit coupling, which would split Cs 5p, Pb 6p and Se 4p.", "The remaining notes are on the crystal's structure and ground state.", "Without spin–orbit coupling, the gap in r²SCAN+rVV10 of a compound of Pb, Bi or Po can be far wider than the real one, as it is in PbTe and Bi₂Te₃.", "With spin–orbit coupling a gap in r²SCAN+rVV10 is usually too narrow, so it needn't be nearer the real one than the gap without."], "structure": {"cell": {"a": 13.616, "b": 9.773, "c": 7.951, "beta": 105.76}, "sites": [["Cs", "8f", 0.0946, 0.1967, 0.0418], ["Pb", "8f", 0.1723, 0.4242, 0.545], ["Se", "4e", 0, 0.483, 0.25], ["Se", "8f", 0.1735, 0.1513, 0.6449]], "relaxed_in": "r²SCAN+rVV10", "starting_structure": "a calculated one from the Open Quantum Materials Database"}, "values": {"filled_shells": {"Cs 5p": {"electrons_per_atom": 6.0, "centre_eV": -8.67, "lower_mark_eV": -8.9, "upper_mark_eV": -8.4}, "Pb 6s": {"electrons_per_atom": 1.9, "centre_eV": -7.51, "lower_mark_eV": -10.1, "upper_mark_eV": -2.5}, "Pb 6p": {"electrons_per_atom": 1.8, "centre_eV": null, "lower_mark_eV": null, "upper_mark_eV": -1.2}, "Se 4p": {"electrons_per_atom": 4.8, "centre_eV": -1.76, "lower_mark_eV": -4.1, "upper_mark_eV": -0.7}}, "shares_within_0.3_eV_of_the_valence_band_top_percent": {"Se 4p": 68, "Pb 6s": 15, "Pb 6p": 14, "the rest": 4}, "shares_within_0.3_eV_of_the_conduction_band_bottom_percent": {"Pb 6p": 69, "Se 4p": 11, "Pb 6s": 1, "the rest": 19}, "shares_of_the_highest_filled_state_percent": {"Se 4p": 62, "Pb 6p": 20, "Pb 6s": 15, "the rest": 4}, "shares_of_the_lowest_empty_state_percent": {"Pb 6p": 67, "Se 4p": 11, "Pb 6s": 2, "the rest": 21}}, "ground_state": {"method": "r²SCAN+rVV10", "program": "our DFT code", "energy_above_hull_meV_per_atom": 1, "magnetic_order": "none"}, "notes_on_the_results": {"notes": ["Part of Pb 6p lies far down, among the s bands, which pull its lower mark down to −11.4 eV, and can pull its centre too, which comes out at −3.27 eV, so neither is given as a value.", "The highest energy at which Cs 5p holds most of the states is −8.49 eV, and the next band begins 0.15 eV above that."]}, "run_times": {"this_property": ["Our DFT code, r²SCAN+rVV10 single point with density of states (14 atoms, 4×4×4 k-mesh, 392-point k-mesh for the density of states): 34 s on 16 vCPUs (AMD EPYC)."]}}